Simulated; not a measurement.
{"series": "N on C in 3C-SiC", "what_changes": "the dopant's concentration, and with it the shape of its ordered array", "about": "These values are gathered from the members' own records, and the series may have further members that aren't given here. A pair of members is compared in the methods that have both. The methods disagree on it if two put it in opposite orders, each by more than any stated margin, and it's otherwise too close to tell if one is within that margin. Signs are counted likewise. A percentage is null where the mean size is within the margin. Agreement between methods doesn't show that they're right.", "quantities": [{"quantity": "free electrons for each dopant, with holes negative", "methods_and_checks": ["Plane-wave PAW calculations in VASP 6.6.1 (our patched build) of ordered supercells with the undoped lattice, on r²SCAN's structures (with rVV10 in a layered host), with no spin–orbit coupling. Our own script unfolds their bands onto the host's."], "members": [{"member": "0.926% of the C sites (4.5×10²⁰ cm⁻³)", "r²SCAN": 1.0, "TASK": 1.0, "LAK": 1.0}, {"member": "1.56% of the C sites (7.6×10²⁰ cm⁻³)", "HSE06": 1.0, "r²SCAN": 1.0, "TASK": 1.0, "LAK": 1.0}, {"member": "3.12% of the C sites (1.5×10²¹ cm⁻³)", "HSE06": 1.0, "r²SCAN": 1.0, "TASK": 1.0, "LAK": 1.0}, {"member": "3.7% of the C sites (1.8×10²¹ cm⁻³)", "HSE06": 1.0, "r²SCAN": 1.0, "TASK": 1.0, "LAK": 1.0}, {"member": "6.25% of the C sites (3.0×10²¹ cm⁻³)", "note": "In HSE06, r²SCAN, TASK and LAK its effect on the Fermi level is uncertain.", "HSE06": 1.0, "r²SCAN": 1.0, "TASK": 1.0, "LAK": 1.0}], "agreement": {"margin": 0.15, "all methods": {"on_each_member's_sign": {"agree": 5, "disagree": 0}, "on_each_pair's_order": {"agree": 0, "disagree": 0, "too_close_to_tell": 10}}, "TASK against r²SCAN": {"on_each_member's_sign": {"agree": 5, "disagree": 0}, "on_each_pair's_order": {"agree": 0, "disagree": 0, "too_close_to_tell": 10}, "mean_difference": 0.0, "mean_absolute_difference_as_percent_of_the_mean_size": 0.0, "mean_absolute_difference_in_changes_between_members_as_percent_of_their_mean_size": null}, "LAK against r²SCAN": {"on_each_member's_sign": {"agree": 5, "disagree": 0}, "on_each_pair's_order": {"agree": 0, "disagree": 0, "too_close_to_tell": 10}, "mean_difference": 0.0, "mean_absolute_difference_as_percent_of_the_mean_size": 0.0, "mean_absolute_difference_in_changes_between_members_as_percent_of_their_mean_size": null}, "HSE06 against r²SCAN": {"on_each_member's_sign": {"agree": 4, "disagree": 0}, "on_each_pair's_order": {"agree": 0, "disagree": 0, "too_close_to_tell": 6}, "mean_difference": 0.0, "mean_absolute_difference_as_percent_of_the_mean_size": 0.0, "mean_absolute_difference_in_changes_between_members_as_percent_of_their_mean_size": null}}}, {"quantity": "the change in the gap between the host's band edges, at the undoped lattice, in eV", "methods_and_checks": ["Plane-wave PAW calculations in VASP 6.6.1 (our patched build) of ordered supercells with the undoped lattice, on r²SCAN's structures (with rVV10 in a layered host), with no spin–orbit coupling. Our own script unfolds their bands onto the host's. None of these functionals has the carriers' dynamical screening, which narrows a real doped crystal's gap, and only the hybrid has part of their exchange. The gap's narrowing by carriers missed our check: for Si in β-Ga₂O₃ and Zn in GaAs, HSE06 gave only about 12% of that inferred from measurements, and the meta-GGAs about 5%. For 11 isovalent dopants in tetrahedral hosts and In₂O₃, HSE06's change of gap, with the lattice free, always had the measured sign, and a median error of 0.02 eV, or 18% (15 to 34% in the meta-GGAs). It missed our check on the differences between one host's dopants. The array's shape matters. For 147 dopants in two shapes of cell, scaled to one concentration, r²SCAN's change of gap differed by a median of 0.012 eV (28% of it), and for one in ten by over 0.04 eV, or more than its own size. The edges are the host's own, at Γ and at X, and each is the mean of any states that the dopant splits, at one k-point of the cell. Its own states, a split-off one or another valley may lie further into the gap."], "members": [{"member": "0.926% of the C sites (4.5×10²⁰ cm⁻³)", "r²SCAN": -0.009, "TASK": -0.017, "LAK": -0.02}, {"member": "1.56% of the C sites (7.6×10²⁰ cm⁻³)", "HSE06": -0.038, "r²SCAN": -0.013, "TASK": -0.025, "LAK": -0.031}, {"member": "3.12% of the C sites (1.5×10²¹ cm⁻³)", "HSE06": -0.023, "r²SCAN": 0.01, "TASK": -0.012, "LAK": -0.023}, {"member": "3.7% of the C sites (1.8×10²¹ cm⁻³)", "HSE06": -0.059, "r²SCAN": -0.007, "TASK": -0.035, "LAK": -0.048}, {"member": "6.25% of the C sites (3.0×10²¹ cm⁻³)", "note": "In HSE06, r²SCAN, TASK and LAK its effect on the Fermi level is uncertain.", "HSE06": -0.039, "r²SCAN": 0.034, "TASK": -0.009, "LAK": -0.03}], "agreement": {"margin": 0.01, "all methods": {"on_each_member's_sign": {"agree": 1, "disagree": 1, "too_close_to_tell": 3}, "on_each_pair's_order": {"agree": 2, "disagree": 1, "too_close_to_tell": 7}}, "TASK against r²SCAN": {"on_each_member's_sign": {"agree": 1, "disagree": 0, "too_close_to_tell": 4}, "on_each_pair's_order": {"agree": 4, "disagree": 0, "too_close_to_tell": 6}, "mean_difference": -0.0226, "mean_absolute_difference_as_percent_of_the_mean_size": 154.8, "mean_absolute_difference_in_changes_between_members_as_percent_of_their_mean_size": 76.1}, "LAK against r²SCAN": {"on_each_member's_sign": {"agree": 1, "disagree": 1, "too_close_to_tell": 3}, "on_each_pair's_order": {"agree": 2, "disagree": 0, "too_close_to_tell": 8}, "mean_difference": -0.0334, "mean_absolute_difference_as_percent_of_the_mean_size": 228.8, "mean_absolute_difference_in_changes_between_members_as_percent_of_their_mean_size": 114.2}, "HSE06 against r²SCAN": {"on_each_member's_sign": {"agree": 1, "disagree": 1, "too_close_to_tell": 2}, "on_each_pair's_order": {"agree": 3, "disagree": 1, "too_close_to_tell": 2}, "mean_difference": -0.0457, "mean_absolute_difference_as_percent_of_the_mean_size": 285.9, "mean_absolute_difference_in_changes_between_members_as_percent_of_their_mean_size": 103.2}}}, {"quantity": "the change in the gap once the lattice is free, in eV", "methods_and_checks": ["Plane-wave PAW calculations in VASP 6.6.1 (our patched build) of ordered supercells with the undoped lattice, on r²SCAN's structures (with rVV10 in a layered host), with no spin–orbit coupling. Our own script unfolds their bands onto the host's. None of these functionals has the carriers' dynamical screening, which narrows a real doped crystal's gap, and only the hybrid has part of their exchange. The gap's narrowing by carriers missed our check: for Si in β-Ga₂O₃ and Zn in GaAs, HSE06 gave only about 12% of that inferred from measurements, and the meta-GGAs about 5%. For 11 isovalent dopants in tetrahedral hosts and In₂O₃, HSE06's change of gap, with the lattice free, always had the measured sign, and a median error of 0.02 eV, or 18% (15 to 34% in the meta-GGAs). It missed our check on the differences between one host's dopants. The array's shape matters. For 147 dopants in two shapes of cell, scaled to one concentration, r²SCAN's change of gap differed by a median of 0.012 eV (28% of it), and for one in ten by over 0.04 eV, or more than its own size. The edges are the host's own, at Γ and at X, and each is the mean of any states that the dopant splits, at one k-point of the cell. Its own states, a split-off one or another valley may lie further into the gap. To that is added the undoped host's change of gap, in r²SCAN, under the strain that would free the doped cell."], "members": [{"member": "0.926% of the C sites (4.5×10²⁰ cm⁻³)", "r²SCAN": -0.01, "TASK": -0.018, "LAK": -0.021}, {"member": "1.56% of the C sites (7.6×10²⁰ cm⁻³)", "HSE06": -0.039, "r²SCAN": -0.014, "TASK": -0.027, "LAK": -0.032}, {"member": "3.12% of the C sites (1.5×10²¹ cm⁻³)", "HSE06": -0.026, "r²SCAN": 0.007, "TASK": -0.015, "LAK": -0.026}, {"member": "3.7% of the C sites (1.8×10²¹ cm⁻³)", "HSE06": -0.063, "r²SCAN": -0.011, "TASK": -0.039, "LAK": -0.051}, {"member": "6.25% of the C sites (3.0×10²¹ cm⁻³)", "note": "In HSE06, r²SCAN, TASK and LAK its effect on the Fermi level is uncertain.", "HSE06": -0.045, "r²SCAN": 0.029, "TASK": -0.015, "LAK": -0.036}], "agreement": {"margin": 0.01, "all methods": {"on_each_member's_sign": {"agree": 2, "disagree": 1, "too_close_to_tell": 2}, "on_each_pair's_order": {"agree": 2, "disagree": 2, "too_close_to_tell": 6}}, "TASK against r²SCAN": {"on_each_member's_sign": {"agree": 2, "disagree": 1, "too_close_to_tell": 2}, "on_each_pair's_order": {"agree": 4, "disagree": 0, "too_close_to_tell": 6}, "mean_difference": -0.023, "mean_absolute_difference_as_percent_of_the_mean_size": 162.0, "mean_absolute_difference_in_changes_between_members_as_percent_of_their_mean_size": 83.7}, "LAK against r²SCAN": {"on_each_member's_sign": {"agree": 2, "disagree": 1, "too_close_to_tell": 2}, "on_each_pair's_order": {"agree": 2, "disagree": 1, "too_close_to_tell": 7}, "mean_difference": -0.0334, "mean_absolute_difference_as_percent_of_the_mean_size": 235.2, "mean_absolute_difference_in_changes_between_members_as_percent_of_their_mean_size": 125.0}, "HSE06 against r²SCAN": {"on_each_member's_sign": {"agree": 2, "disagree": 1, "too_close_to_tell": 1}, "on_each_pair's_order": {"agree": 3, "disagree": 1, "too_close_to_tell": 2}, "mean_difference": -0.046, "mean_absolute_difference_as_percent_of_the_mean_size": 301.6, "mean_absolute_difference_in_changes_between_members_as_percent_of_their_mean_size": 112.9}}}, {"quantity": "the Fermi level's depth into the conduction band, in eV", "methods_and_checks": ["Plane-wave PAW calculations in VASP 6.6.1 (our patched build) of ordered supercells with the undoped lattice, on r²SCAN's structures (with rVV10 in a layered host), with no spin–orbit coupling. Our own script unfolds their bands onto the host's. The rise of the absorption edge, or of the Fermi level over the valence edge, missed our check: for 10 donors in oxides and GaN, HSE06's was always above the measured one, by a median of 0.24 eV, or 82%, and the meta-GGAs' by 0.23 to 0.29 eV. It had the right order in 39 of the 41 pairs of one lab's samples that differ by over 0.05 eV. Between two shapes of cell, for 120 donors and acceptors in r²SCAN, the dopant's effect on the Fermi level differed by a median of 0.006 eV (2% of its depth), and for one in ten by over 0.04 eV (9%). Its effect on the mass differed by under 4% of the mass for nine in ten."], "members": [{"member": "0.926% of the C sites (4.5×10²⁰ cm⁻³)", "r²SCAN": 0.296, "TASK": 0.316, "LAK": 0.285}, {"member": "1.56% of the C sites (7.6×10²⁰ cm⁻³)", "HSE06": 0.426, "r²SCAN": 0.412, "TASK": 0.442, "LAK": 0.4}, {"member": "3.12% of the C sites (1.5×10²¹ cm⁻³)", "HSE06": 0.642, "r²SCAN": 0.626, "TASK": 0.672, "LAK": 0.608}, {"member": "3.7% of the C sites (1.8×10²¹ cm⁻³)", "HSE06": 0.722, "r²SCAN": 0.691, "TASK": 0.745, "LAK": 0.676}, {"member": "6.25% of the C sites (3.0×10²¹ cm⁻³)", "note": "In HSE06, r²SCAN, TASK and LAK its effect on the Fermi level is uncertain.", "HSE06": 0.992, "r²SCAN": 0.945, "TASK": 1.021, "LAK": 0.928}], "agreement": {"margin": 0.03, "all methods": {"on_each_member's_sign": {"agree": 5, "disagree": 0}, "on_each_pair's_order": {"agree": 10, "disagree": 0}}, "TASK against r²SCAN": {"on_each_member's_sign": {"agree": 5, "disagree": 0}, "on_each_pair's_order": {"agree": 10, "disagree": 0}, "mean_difference": 0.0452, "mean_absolute_difference_as_percent_of_the_mean_size": 7.6, "mean_absolute_difference_in_changes_between_members_as_percent_of_their_mean_size": 8.6}, "LAK against r²SCAN": {"on_each_member's_sign": {"agree": 5, "disagree": 0}, "on_each_pair's_order": {"agree": 10, "disagree": 0}, "mean_difference": -0.0146, "mean_absolute_difference_as_percent_of_the_mean_size": 2.5, "mean_absolute_difference_in_changes_between_members_as_percent_of_their_mean_size": 1.2}, "HSE06 against r²SCAN": {"on_each_member's_sign": {"agree": 4, "disagree": 0}, "on_each_pair's_order": {"agree": 6, "disagree": 0}, "mean_difference": 0.027, "mean_absolute_difference_as_percent_of_the_mean_size": 4.0, "mean_absolute_difference_in_changes_between_members_as_percent_of_their_mean_size": 6.9}}}, {"quantity": "the electrons' optical mass, in free electron masses", "methods_and_checks": ["Plane-wave PAW calculations in VASP 6.6.1 (our patched build) of ordered supercells with the undoped lattice, on r²SCAN's structures (with rVV10 in a layered host), with no spin–orbit coupling. Our own script unfolds their bands onto the host's. The masses missed our check against measured plasma energies: for 10 pairs of host and dopant, HSE06's median error was 32%, and the meta-GGAs' 19 to 34%. In HSE06, Mo in In₂O₃ got no mass, and counts as a miss. P in Ge was within 1%, Sn in In₂O₃ about 10% too light, C in GaAs 45% too heavy, and Nb in SrTiO₃ 65% too light. Two labs' masses for Al in ZnO themselves differ by a factor of 1.8. Between two shapes of cell, for 120 donors and acceptors in r²SCAN, the dopant's effect on the Fermi level differed by a median of 0.006 eV (2% of its depth), and for one in ten by over 0.04 eV (9%). Its effect on the mass differed by under 4% of the mass for nine in ten."], "members": [{"member": "0.926% of the C sites (4.5×10²⁰ cm⁻³)", "r²SCAN": 0.327, "TASK": 0.308, "LAK": 0.337}, {"member": "1.56% of the C sites (7.6×10²⁰ cm⁻³)", "HSE06": 0.331, "r²SCAN": 0.342, "TASK": 0.32, "LAK": 0.35}, {"member": "3.12% of the C sites (1.5×10²¹ cm⁻³)", "HSE06": 0.357, "r²SCAN": 0.372, "TASK": 0.347, "LAK": 0.378}, {"member": "3.7% of the C sites (1.8×10²¹ cm⁻³)", "HSE06": 0.367, "r²SCAN": 0.384, "TASK": 0.358, "LAK": 0.39}, {"member": "6.25% of the C sites (3.0×10²¹ cm⁻³)", "note": "In HSE06, r²SCAN, TASK and LAK its effect on the Fermi level is uncertain.", "HSE06": 0.388, "r²SCAN": 0.411, "TASK": 0.38, "LAK": 0.412}], "agreement": {"margin": 0.03, "all methods": {"on_each_member's_sign": {"agree": 5, "disagree": 0}, "on_each_pair's_order": {"agree": 6, "disagree": 0, "too_close_to_tell": 4}}, "TASK against r²SCAN": {"on_each_member's_sign": {"agree": 5, "disagree": 0}, "on_each_pair's_order": {"agree": 6, "disagree": 0, "too_close_to_tell": 4}, "mean_difference": -0.0246, "mean_absolute_difference_as_percent_of_the_mean_size": 6.7, "mean_absolute_difference_in_changes_between_members_as_percent_of_their_mean_size": 13.3}, "LAK against r²SCAN": {"on_each_member's_sign": {"agree": 5, "disagree": 0}, "on_each_pair's_order": {"agree": 6, "disagree": 0, "too_close_to_tell": 4}, "mean_difference": 0.0062, "mean_absolute_difference_as_percent_of_the_mean_size": 1.7, "mean_absolute_difference_in_changes_between_members_as_percent_of_their_mean_size": 9.5}, "HSE06 against r²SCAN": {"on_each_member's_sign": {"agree": 4, "disagree": 0}, "on_each_pair's_order": {"agree": 3, "disagree": 0, "too_close_to_tell": 3}, "mean_difference": -0.0165, "mean_absolute_difference_as_percent_of_the_mean_size": 4.4, "mean_absolute_difference_in_changes_between_members_as_percent_of_their_mean_size": 17.4}}}, {"quantity": "the electrons' optical mass over that of the undoped host's rigid bands with as many, less one, in %", "methods_and_checks": ["Plane-wave PAW calculations in VASP 6.6.1 (our patched build) of ordered supercells with the undoped lattice, on r²SCAN's structures (with rVV10 in a layered host), with no spin–orbit coupling. Our own script unfolds their bands onto the host's. Between two shapes of cell, for 120 donors and acceptors in r²SCAN, the dopant's effect on the Fermi level differed by a median of 0.006 eV (2% of its depth), and for one in ten by over 0.04 eV (9%). Its effect on the mass differed by under 4% of the mass for nine in ten."], "members": [{"member": "0.926% of the C sites (4.5×10²⁰ cm⁻³)", "r²SCAN": 0.0, "TASK": 0.0, "LAK": 0.0}, {"member": "1.56% of the C sites (7.6×10²⁰ cm⁻³)", "HSE06": -1.0, "r²SCAN": 0.0, "TASK": 0.0, "LAK": 0.0}, {"member": "3.12% of the C sites (1.5×10²¹ cm⁻³)", "HSE06": -1.0, "r²SCAN": 0.0, "TASK": 0.0, "LAK": 0.0}, {"member": "3.7% of the C sites (1.8×10²¹ cm⁻³)", "HSE06": -1.0, "r²SCAN": 1.0, "TASK": 1.0, "LAK": 1.0}, {"member": "6.25% of the C sites (3.0×10²¹ cm⁻³)", "note": "In HSE06, r²SCAN, TASK and LAK its effect on the Fermi level is uncertain.", "HSE06": -3.0, "r²SCAN": 0.0, "TASK": -1.0, "LAK": -1.0}], "agreement": {"margin": 8.0, "all methods": {"on_each_member's_sign": {"agree": 0, "disagree": 0, "too_close_to_tell": 5}, "on_each_pair's_order": {"agree": 0, "disagree": 0, "too_close_to_tell": 10}}, "TASK against r²SCAN": {"on_each_member's_sign": {"agree": 0, "disagree": 0, "too_close_to_tell": 5}, "on_each_pair's_order": {"agree": 0, "disagree": 0, "too_close_to_tell": 10}, "mean_difference": -0.2, "mean_absolute_difference_as_percent_of_the_mean_size": null, "mean_absolute_difference_in_changes_between_members_as_percent_of_their_mean_size": null}, "LAK against r²SCAN": {"on_each_member's_sign": {"agree": 0, "disagree": 0, "too_close_to_tell": 5}, "on_each_pair's_order": {"agree": 0, "disagree": 0, "too_close_to_tell": 10}, "mean_difference": -0.2, "mean_absolute_difference_as_percent_of_the_mean_size": null, "mean_absolute_difference_in_changes_between_members_as_percent_of_their_mean_size": null}, "HSE06 against r²SCAN": {"on_each_member's_sign": {"agree": 0, "disagree": 0, "too_close_to_tell": 4}, "on_each_pair's_order": {"agree": 0, "disagree": 0, "too_close_to_tell": 6}, "mean_difference": -1.75, "mean_absolute_difference_as_percent_of_the_mean_size": null, "mean_absolute_difference_in_changes_between_members_as_percent_of_their_mean_size": null}}}, {"quantity": "the lattice's mean linear strain over the dopants' density, in Å³", "methods_and_checks": ["r²SCAN in VASP 6.6.1 (our patched build): the stress of an ordered supercell, relaxed at the undoped lattice, over the host's stiffness. Against measured lattices, for 17 dopants in Si, Ge, diamond, GaAs, GaSb and two oxides, the median error in the strain over the dopants' density was 0.25 Å³, or 9%, with every sign right, which passed our check. In those oxides, Nb's in SrTiO₃ was 1% too large, and Sn's in In₂O₃ 37% too small. It has no layered host."], "members": [{"member": "0.926% of the C sites (4.5×10²⁰ cm⁻³)", "r²SCAN": -1.03}, {"member": "1.56% of the C sites (7.6×10²⁰ cm⁻³)", "r²SCAN": -1.01}, {"member": "3.12% of the C sites (1.5×10²¹ cm⁻³)", "r²SCAN": -0.98}, {"member": "3.7% of the C sites (1.8×10²¹ cm⁻³)", "r²SCAN": -0.97}, {"member": "6.25% of the C sites (3.0×10²¹ cm⁻³)", "note": "In HSE06, r²SCAN, TASK and LAK its effect on the Fermi level is uncertain.", "r²SCAN": -0.95}]}]}